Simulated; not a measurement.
{"material": "amorphous Bi₃₉Ta₃₇Zr₂₄ oxide", "nominal_atomic_percent": {"Bi": 13.04, "O": 66.56, "Ta": 12.37, "Zr": 8.03}, "how_its_cells_were_made": "The learned potential PET-MAD-S 1.6 cooled 6 melts of about 101 atoms (starting temperature 4200 to 4500 K) at 92 to 99 K/ps, with its pressure corrected to DFT's, to 45% of their starting temperature, and then to 300 K in a few ps. VASP, in r²SCAN+rVV10 without spin, then relaxed each glass's atoms and volume at 0 K. Springs kept the hot anions from pairing. So fast a quench leaves more disorder than a real glass has, and the composition may really crystallise or unmix.", "cell": "Number 2 of 6. One cell's values scatter about the glass's.", "atoms_in_the_cell": {"Bi": 14, "O": 67, "Ta": 12, "Zr": 8}, "structure": {"method": "A learned potential's quench, last relaxed in r²SCAN+rVV10 by our DFT code.", "cubic_cell_side_angstrom": 11.329, "positions_angstrom": {"Bi": [[0.44, 0.85, 0.61], [8.22, 0.09, 3.14], [8.79, 7.16, 2.87], [4.39, 6.5, 1.24], [10.94, 5.1, 4.89], [2.54, 2.97, 2.57], [5.57, 8.6, 3.94], [10.98, 6.82, 10.75], [3.03, 0.05, 7.71], [6.88, 0.49, 7.95], [8.2, 1.32, 11.15], [1.83, 6.4, 7.78], [4.61, 4.22, 8.56], [8.44, 8.42, 8.65]], "O": [[2.6, 6.31, 4.31], [1.07, 4.68, 6.53], [3.66, 2.2, 7.99], [7.99, 10.7, 0.58], [9.17, 5.55, 0.74], [6.2, 1.08, 9.98], [4.05, 10.54, 3.93], [9.23, 4.91, 3.34], [4.24, 8.33, 10.75], [8.24, 2.08, 7.36], [11.24, 5.66, 8.9], [7.49, 7.02, 4.64], [1.64, 7.56, 9.83], [0.53, 7.63, 5.11], [0.4, 2.19, 5.47], [5.12, 6.47, 5.78], [4.03, 6.38, 8.45], [8.61, 10.81, 8.75], [6.35, 8.0, 7.42], [7.31, 1.73, 1.83], [3.65, 9.0, 8.37], [2.84, 1.16, 5.56], [4.16, 4.44, 2.47], [1.28, 2.34, 10.74], [2.03, 9.7, 0.48], [10.18, 3.34, 8.95], [1.34, 10.2, 5.77], [6.62, 4.65, 1.08], [11.08, 6.76, 2.59], [4.82, 11.02, 6.61], [6.52, 9.1, 9.86], [0.21, 4.62, 0.0], [5.19, 11.01, 1.0], [8.43, 1.98, 4.49], [0.97, 2.47, 8.04], [4.63, 1.87, 3.37], [8.89, 6.49, 9.76], [2.32, 6.75, 1.61], [5.18, 6.58, 3.2], [0.53, 4.06, 3.11], [1.18, 10.23, 9.13], [6.12, 6.37, 9.81], [5.98, 2.01, 5.99], [6.36, 3.99, 4.26], [10.18, 2.24, 1.27], [2.93, 0.8, 0.94], [4.82, 2.65, 0.51], [10.76, 0.32, 7.3], [2.34, 4.57, 9.04], [10.31, 9.11, 7.22], [2.83, 3.57, 4.54], [7.0, 4.67, 7.0], [3.9, 4.42, 6.59], [1.68, 0.6, 3.09], [7.07, 7.38, 0.68], [9.53, 8.67, 4.3], [9.44, 3.95, 6.25], [4.6, 8.75, 1.93], [7.68, 4.22, 9.78], [7.17, 9.25, 2.64], [10.48, 0.51, 10.27], [3.62, 11.14, 9.85], [10.64, 11.0, 4.47], [8.72, 6.58, 7.14], [1.79, 9.15, 3.07], [10.23, 8.91, 9.85], [6.56, 11.24, 4.42]], "Ta": [[7.49, 3.08, 5.59], [4.52, 0.93, 11.15], [10.62, 10.55, 8.87], [1.01, 0.48, 4.82], [4.88, 0.64, 4.9], [5.13, 7.89, 9.01], [2.55, 9.18, 10.1], [6.91, 6.51, 6.31], [10.9, 9.21, 5.45], [0.7, 3.72, 9.61], [7.49, 5.67, 11.09], [1.46, 7.33, 3.18]], "Zr": [[2.37, 3.05, 6.5], [10.43, 2.25, 7.15], [8.89, 4.88, 8.32], [3.15, 10.4, 2.11], [5.91, 3.18, 2.28], [4.23, 5.17, 4.53], [10.36, 4.19, 1.76], [6.46, 9.32, 0.65]]}}, "density": {"method": "The volume that VASP's r²SCAN+rVV10 gave after the learned potential's quench.", "known_error": "It was 4% from the measured density (root mean square) in 45 oxide glasses and dense films.", "g_per_cm3": 7.88}, "thermal_conductivity": {"method": "Calculated by the harmonic theory of Allen and Feldman, in r²SCAN+rVV10 without spin, by our plane-wave PAW DFT code. That relaxed the cell's atoms again at its volume, to 0.003 eV/Å, and found its force constants by perturbation theory, at 500 eV and Γ. They were interpolated to 4×4×4 wavevectors, with the long-ranged forces of the Born charges. A mode's diffusivity sums its couplings to the others by the heat flux, and we gave that sum's delta function a Gaussian's standard deviation of 0.97 meV, which is four spacings of the lower half of the modes. The modes have Bose–Einstein statistics, and the structure is frozen at every temperature. Anharmonicity, the long free paths of sound waves, any electrons' heat and a film's interfaces are left out.", "known_error": "It usually reads low, and it failed its check on films. For about 55 bulk oxide glasses at room temperature, it gave a median 0.8 of the measured value, and 0.65 to 1.1 for eight in ten. About a quarter of those were measured as diffusivities, which we multiplied by our own heat capacities. For 19 oxide and nitride films the median was 0.8 too, but that range was 0.5 to 1.6, and it predicted the changes between one laboratory's films no better than assuming none. In–Zn and In–Ga–Zn oxides read 0.45 to 0.75, and no oxide of Hf or Zr could be checked. Other temperatures are nearly unchecked, and the cold values can be much lower still, as Si₃N₄'s was at 100 K.", "cautions": ["Some of these results are doubtful; see the notes after them."], "at_300_k_w_per_m_k": 0.713, "along_x_y_and_z_at_300_k_w_per_m_k": [0.724, 0.753, 0.663], "by_temperature_w_per_m_k": {"100 K": 0.359, "150 K": 0.494, "200 K": 0.593, "250 K": 0.663, "300 K": 0.713, "400 K": 0.775, "500 K": 0.809, "600 K": 0.829}, "notes_on_the_results": {"cautions": ["In this cell, some interpolated modes away from Γ are imaginary, and are left out."]}}, "dielectric_response": {"method": "Perturbation theory in r²SCAN+rVV10 by our DFT code, on a shifted 2×2×2 mesh, with the ions' part from the harmonic modes at Γ. One soft mode can dominate that part in a cell.", "known_error": "These weren't themselves checked against measurements. In 356 oxide cells both constants were a median 2% above those of a method in VASP, whose static constant erred by about 25% against measured oxides. That one was 1.6 to 1.8 times too high for five of nine films with much La or Zr, and only 0.4 to 0.6 of the four highest measured constants, those of Nb₂O₅, SrTa₂O₆, LaLuO₃ and a bismuth borate.", "electronic_dielectric_constant": 4.94, "static_dielectric_constant": 36.0, "mean_born_charges_e": {"Bi": 4.4, "O": -2.67, "Ta": 6.19, "Zr": 5.37}}, "run_times": ["r²SCAN+rVV10 relaxation, perturbation theory with a field and Allen–Feldman sums in our DFT code (101 atoms): 571 s on 16 vCPUs (AMD EPYC)."]}